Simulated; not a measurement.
{"formula": "CdZn3Se4", "space_group": "P-43m", "property": "surface energy and band edges", "of": {"face": "(1 0 0)", "termination": "half a plane of Zn, with 2 Se at 1.38 Å beneath it as cut"}, "method": {"name": "r²SCAN on a slab, with HSE06 for the band edges that are marked so", "program": "dft", "known_error": "In our tests on ten faces, ionisation energies were on average 0.4 eV off in HSE06 and 0.8 in r²SCAN, and up to 1.1 and 1.7 too low (MgO), and seven faces' affinities 0.3 and 0.4 eV off on average, and up to 0.9 and 1.2; the surface energy is untested."}, "notes": ["The cut leaves half of one plane on each side, and a face that ends in a whole plane can have very different values.", "The cut breaks 12.0 Zn–Se (2.47 Å) bonds per nm², for the two new faces together.", "The slab is bare and stoichiometric. A learned potential (PET-OMat) chose its cut and starting positions, from which r²SCAN relaxed it, with its middle held. A reconstruction may have been missed.", "The remaining notes are on the crystal's structure and ground state.", "The gap in r²SCAN is typically 20 to 30% too narrow, by our tests."], "caution": "Some of these results are doubtful; see the notes after them.", "structure": {"cell": {"a": 5.783}, "sites": [["Cd", "1a", 0, 0, 0], ["Zn", "3c", 0, 0.5, 0.5], ["Se", "4e", 0.2615, 0.2615, 0.2615]], "relaxed_in": "r²SCAN", "starting_structure": "a calculated one from the Materials Project", "slab": {"atoms": 32, "thickness_A": 23.1, "surface_cell": {"a": 5.78, "b": 5.78, "gamma": 90.0}}}, "values": {"surface_energy_J_per_m2": 0.52, "ionisation_energy_eV": 5.67, "electron_affinity_eV": 4.1, "ionisation_energy_hse06_eV": 5.99, "electron_affinity_hse06_eV": 3.89, "gap_at_face_eV": 1.57, "tensile_surface_stress_averaged_over_directions_N_per_m": -0.2, "outer_atoms_move_out_from_slab_middle_A": {"Zn": -1.22}}, "ground_state": {"method": "r²SCAN", "program": "dft", "energy_above_hull_meV_per_atom": 14, "magnetic_order": "none"}, "notes_on_the_results": {"notes": ["Relaxing moves Zn atoms by up to 1.2 Å, so the values are of a face that has rearranged, and may no longer end as it was cut.", "The remaining notes are on the crystal's structure and ground state.", "Learned potentials relaxed some other structures of this formula and put them higher, and DFT didn't calculate them, so one may still be lower."]}, "run_times": {"this_property": ["The learned potential PET-OMat, first guess at the structure, which DFT may not use (8 atoms): 13 s on 4 vCPUs (Intel Xeon).", "The learned potential PET-OMat, screening and relaxations of candidate slabs, 3 runs (at most 128 atoms): from 30 s (1 face) to 6.4 min (9 faces) on 16 vCPUs, summing to 8.4 min.", "r²SCAN single point, 5 runs (cell with vacuum): from 19 s (40 atoms, 12 k-points) to 44 s (48 atoms, 8 k-points) on 16 vCPUs (AMD EPYC), summing to 2.5 min.", "r²SCAN single point, 9 runs: from 5 s (8 atoms, 72 k-points) to 58 s (24 atoms, 12 k-points, cell with vacuum) on 4 vCPUs (AMD EPYC), summing to 4.0 min.", "r²SCAN relaxation in a fixed cell, 6 runs (cell with vacuum): from 12 s (24 atoms, 9 k-points, 4 steps) to 55 s (48 atoms, 6 k-points, 6 steps) on 16 vCPUs (AMD EPYC), summing to 2.7 min.", "r²SCAN single point with band energies, 3 runs (cell with vacuum): from 29 s (32 atoms, 16 k-points, bands at 20 k-points) to 2.0 min (48 atoms, 8 k-points, bands at 22 k-points) on 16 vCPUs (AMD EPYC), summing to 3.7 min.", "r²SCAN single point with band energies, 2 runs (8 atoms, bands at 1 k-point): 3 s (32 k-points) and 4 s (54 k-points) on 4 vCPUs (AMD EPYC).", "HSE06 single point (8 atoms, 54 k-points): 19 s on 16 vCPUs (Intel Xeon).", "HSE06 single point, 3 runs (cell with vacuum): from 3.8 min (24 atoms, 9 k-points) to 5.9 min (24 atoms, 6 k-points) on 16 vCPUs (AMD EPYC), summing to 15 min.", "Together these used 9.1 vCPU-hours.", "These runs were for 3 cuts of its faces together."]}}